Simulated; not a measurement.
{"formula": "K4NaPu3O12", "space_group": "Im-3m", "property": "band gap", "method": {"name": "HSE06, without phonons or spin–orbit coupling", "program": "dft", "known_error": "We have no test on such magnets, and in our tests on four magnetic dioxides of actinides HSE06 missed the measured gap by 0.3 eV on average."}, "notes": ["Whether the gap is direct is left open, since the calculated cell is nearly 4 copies of a smaller one, whose bands it folds together.", "Spin–orbit coupling, which is left out, splits a partly filled f shell, and may change this gap markedly.", "The remaining notes are on the crystal's structure and ground state.", "A partly filled 5f shell has several states in r²SCAN, and a calculation can end in one that is up to 0.1 eV per atom above the lowest, with another gap and another ranking of the magnetic orders.", "r²SCAN puts the filled 5f levels of plutonium too high and the empty ones too low, so the real gap may be much wider than r²SCAN's, as it was by 1.5 to 2 eV in our tests of three dioxides.", "r²SCAN can choose the wrong magnetic order, or give one to a crystal that really has none."], "caution": "The crystal's structure or ground state is in some doubt; see the notes after the results.", "structure": {"cell": {"a": 8.526}, "sites": [["K", "8c", 0.25, 0.25, 0.25], ["Na", "2a", 0, 0, 0], ["Pu", "6b", 0, 0.5, 0.5], ["O", "12d", 0.25, 0, 0.5], ["O", "12e", 0.2823, 0, 0]], "relaxed_in": "r²SCAN", "starting_structure": "a calculated one from the Alexandria database"}, "values": {"band_gap_eV": 2.32, "gap_type": null, "least_direct_gap_eV": null, "band_gap_with_spin_orbit_eV": null}, "ground_state": {"method": "r²SCAN", "program": "dft", "energy_above_hull_meV_per_atom": 0, "band_gap_eV": 0.47, "band_gap_with_spin_orbit_eV": 0.36, "magnetic_order": "ferrimagnetic"}, "notes_on_the_results": {"notes": ["HSE06 with spin–orbit coupling isn't set up here for magnets. The change that the coupling makes in r²SCAN would leave a gap of 2.20 eV, but what it does to this partly filled shell there needn't hold in HSE06.", "The remaining notes are on the crystal's structure and ground state.", "The ground state's moments on plutonium are the spins alone, without the orbital moments that spin–orbit coupling brings. The real moments on plutonium, and their order, may be quite different, or they may vanish.", "A distortion to a lower symmetry shifts atoms by up to 0.07 Å, which is averaged out in the structure that is given."]}, "run_times": {"this_property": ["HSE06 single point with band energies, 2 runs (20 atoms, 3×3×3 k-mesh, bands at 5 k-points, spin-polarised): 4.6 to 11 min each on 16 vCPUs.", "PBEsol+U single point, 2 runs (20 atoms, 8 k-points, spin-polarised): 22 to 27 s each on 4 vCPUs (Intel Xeon).", "PBEsol+U search for the lowest filling of the orbitals (20 atoms, 8 k-points, spin-polarised, light settings): 71 s on 4 vCPUs (Intel Xeon).", "Together these used 4.2 vCPU-hours."]}}